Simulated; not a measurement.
{"formula": "Ti3Pd4As4", "space_group": "I-42m", "property": "band gap", "method": {"name": "HSE06, without phonons or spin–orbit coupling, but for the values that name the coupling", "program": "dft", "known_error": "In our tests on nine compounds of Pd, Pt or Ir without moments, none an oxide, fluoride or chloride, HSE06 missed the measured gap by 0.3 eV on average, either way."}, "notes": ["Coordinates of k are in the reciprocal axes of the conventional cell."], "caution": "The crystal's structure or ground state is in some doubt; see the notes after the results.", "structure": {"cell": {"a": 5.939, "c": 11.548}, "sites": [["Ti", "2a", 0, 0, 0], ["Ti", "4d", 0, 0.5, 0.25], ["Pd", "8i", 0.2437, 0.2437, 0.1282], ["As", "4c", 0, 0.5, 0], ["As", "4e", 0, 0, 0.256]], "relaxed_in": "r²SCAN", "starting_structure": "a calculated one from the Open Quantum Materials Database"}, "values": {"band_gap_eV": 1.14, "gap_type": "indirect", "valence_top_at": "Γ", "conduction_bottom_at": "zone-boundary point k = (0, 0, 1)", "least_direct_gap_eV": 1.29, "least_direct_gap_at": "Γ", "band_gap_with_spin_orbit_eV": 1.1}, "ground_state": {"method": "r²SCAN", "program": "dft", "energy_above_hull_meV_per_atom": 80, "band_gap_eV": 0.8, "magnetic_order": "none"}, "notes_on_the_results": {"notes": ["The gap with spin–orbit coupling is HSE06's, less the 0.04 eV that the coupling takes from the gap in r²SCAN on this structure.", "The remaining notes are on the crystal's structure and ground state.", "Another structure of this formula, one from OQMD in space group Pm, lies 78 meV per atom below the crystal."]}, "run_times": {"this_property": ["HSE06 single point with band energies (11 atoms, 75 k-points, bands at 5 k-points): 38 s on 16 vCPUs (AMD EPYC).", "r²SCAN+SOC single point with band energies (11 atoms, 75 k-points, with a search for the band edges over many further k-points): 25 s on 16 vCPUs (AMD EPYC).", "Together these used 17 vCPU-minutes.", "Of these, the runs added for a study of the band edges with spin–orbit coupling (methods run: r²SCAN+SOC) used 6.7 vCPU-minutes.", "A calculation may also rest on runs that weren't added for it."]}}